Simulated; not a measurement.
{"defect": "Zn in place of Al", "place": "4.8 Å into the amorphous Al₂O₃ from interface 2, amorphous InGa₃Zn₂O₈ over amorphous Al₂O₃", "stack": "amorphous Al₂O₃ on amorphous InGa₃Zn₂O₈", "series": ["Zn on the Al site of amorphous Al₂O₃ in a stack of amorphous Al₂O₃ on amorphous InGa₃Zn₂O₈, by its depth at interface 2, amorphous InGa₃Zn₂O₈ over amorphous Al₂O₃"], "model": "The clean cell has 270 atoms and is 11.0 × 11.0 Å in the plane. It repeats 14 Å of amorphous InGa₃Zn₂O₈ and 11 Å of amorphous Al₂O₃, with no vacuum. The periodic stack has 14 Å of amorphous InGa₃Zn₂O₈ and 11 Å of amorphous Al₂O₃, with two abrupt interfaces and no hydrogen. Both glasses were melted and quenched together, with walls to keep their cations from mixing, on the learned potential NEP89, and then annealed on the learned potential PET-MAD, while a restraint kept the layers from polarising along the normal. This one was chosen from 8 that r²SCAN relaxed, by their energies, gaps, built-in fields and odd coordinations. It was quenched as InGaZnO₄, and Ga then replaced half of the In, evenly in depth and on the sites with fewer neighbours. r²SCAN aged it by keeping whichever of 1022 local disturbances lowered it, and relaxed its atoms and its period at a fixed area. The glass rearranged on that replacement, with atoms moving by up to 2.2 Å, so a site may have other neighbours than in the InGaZnO₄ stack. It is one model of many possible local structures.", "method": "Plane-wave PAW DFT in our DFT code, with waves that fade out about a cutoff of 510 eV and end at 561, the one k-point (¼, ¼, ¼) and 0.01 eV of Gaussian smearing. The meta-GGA r²SCAN and the screened hybrid HSE06 each relaxed all the atoms, at a fixed lattice. The learned potential PET-MAD, which knows no charge, relaxed 42 starts near this site and proposed 10 forms. Rough neutral single points, and then the relaxed states' orbitals, suggested which charges could be stable with the Fermi level between about 0.0 and 4.5 eV on HSE06's scale below. No charge past ±4 was tried, nor past ±2 in a cell that differs from the clean one only by an O atom or an added H. r²SCAN relaxed the likeliest forms, and some that were built by rule, with the charge +1, 0 or −1. In each charge that it held, it also relaxed any new form among the lowest two that another learned potential found from those forms and 32 or more distortions. That search had two rounds, whose starts and forms are counted together, repeats included. The second had more and other distortions, and handed up to twice as many forms to r²SCAN. HSE06 relaxed the lowest of them and further starts, with the charge 0 or −1. Each charge's lowest state was then solved again, in every functional, with a free spin and a search for lower electronic states. A charge counts only if it stays at the defect. Its periodic images are removed by this study's own solution of Komsa and Pasquarello's model, with a Gaussian charge and a fitted dipole between layers of calculated permittivity, lined up at the far atoms. As a check, HSE06 relaxed each state again in a cell of twice the area, without that search. A layer's band edges are calculated apart, in the same functional on a k-mesh, and lined up by the potential at its inner atoms. They are the bulk material's, and lack a thin layer's confinement, though a monolayer's are those of the lone sheet. A crystal's have r²SCAN's shift from spin–orbit coupling, which nothing else has, and a glass's lie in the tails of its bands. No energy has vibrations or temperature.", "known_errors": "Against 10 measured levels of dangling bonds at Si and SiC under SiO₂, HSE06 was 0.58 eV off on average (28% of the gap). That failed our check, as it did no better between like cases than predicting no change. On Si its +1/0 levels were on average 0.31 eV too low (28%), and its 0/−1 levels 0.13 eV too high (12%). On SiC those of a C adatom over a second-layer C, which may not be the measured centre, were 2.01 eV too high (62%). Against 46 measured levels of main-group defects in bulk crystals, placed in the middle of such stacks' channels, HSE06 gave a value for 43, and was 0.13 eV off on average (7% of the gap). That missed our marks, but beat predicting no change between like cases. Against 24 measured levels of transition metals placed likewise, HSE06 was 0.18 eV off on average (13% of the gap). That passed our check. Against 9 measured levels in insulators, which are less surely assigned, HSE06 gave a value for 7, and was 0.54 eV off on average (8% of the insulator's calculated gap), mostly too low. That missed our marks, but beat predicting no change between like cases. Against 36 measured valence offsets at insulators, HSE06 was 0.73 eV off on average (36% of their size), mostly too low. That missed our marks, but beat predicting no change between like cases. HSE06's isotropic hyperfine couplings were a median of 22% from 9 measured ones. That missed our marks, but beat predicting no change between like cases. A 4×4 k-mesh moved r²SCAN's formation energies of seven defects by up to 0.03 eV (about 1%) in a stack on Si that is 12 Å wide, and a Si vacancy's by 0.18 eV (about 5%) in one of 11 Å. The search for forms had one round unless the method says two, and it can miss a lower one, above all in a glass. After one round, a harder search put some charge over 0.1 eV lower in r²SCAN in 18 of 70 random defects, by 0.55 eV on average (19% of those formation energies) and up to 1.3. After two, a third round did so in 8 of 50 others, by 0.47 eV on average (23% of those formation energies) and up to 1.0. A state with fewer than two unpaired electrons had our DFT code's light search for lower electronic states, and its standard one lowered none of 180 such states. In 139 defects, VASP's r²SCAN levels on the same structures differed by 0.02 eV on average (0.8% of the first layer's HSE06 gap).", "notes": ["r²SCAN has charge 0 lowest in part or all of the gap, and no HSE06 run of it stayed at the defect. So the other functionals' lowest held charges may not be the stable ones.", "None of the other charges that were tried gave HSE06 a deep level in that range. This cell can't show a shallow level.", "The defect may have further levels in its own layer's wider gap, since a charge whose orbital lies in the bands of amorphous InGa₃Zn₂O₈ can't be kept on it here.", "In HSE06 the valence band of amorphous Al₂O₃ reaches into the gap of amorphous InGa₃Zn₂O₈, to 0.29 eV, so a level or a Fermi level under that lies in that band."], "conventions": "Edges, levels and orbitals count from each functional's own valence edge of amorphous InGa₃Zn₂O₈, where that layer comes nearest to the defect. A formation energy has the Fermi level there, and exchanges atoms with hcp Zn and fcc Al. A solid element has its r²SCAN structure, a dense k-mesh, and no spin unless it's Cr, Mn, Fe, Co or Ni. A hybrid's energy for a metal is a doubtful zero, as the program often warned there of an unstable state, and its search lowered Co and Ni by 0.1 to 0.3 eV an atom. Atoms keep their numbers in the clean stack. The near atoms' places count from the defect's centre, with z across the layers. Each is at its periodic image nearest that, so a bond may cross the cell's edge. An IAO charge is an atom's charge in our DFT code's intrinsic atomic orbitals.", "the_site_in_the_clean_stack_in_HSE06": {"atoms": [{"atom": "Al161", "bonds_angstrom": ["O 1.802", "O 1.837", "O 1.839", "O 1.981", "O 1.988"], "iao_charge": 1.34}]}, "band_edges_eV": {"HSE06": {"amorphous InGa₃Zn₂O₈": {"valence": 0.0, "conduction": 2.86}, "amorphous Al₂O₃": {"valence": 0.29, "conduction": 5.73}}, "HISS": {"amorphous InGa₃Zn₂O₈": {"valence": 0.0, "conduction": 3.81}, "amorphous Al₂O₃": {"valence": 0.25, "conduction": 6.76}}, "TASK": {"amorphous InGa₃Zn₂O₈": {"valence": 0.0, "conduction": 2.71}, "amorphous Al₂O₃": {"valence": 0.19, "conduction": 6.3}}, "r²SCAN": {"amorphous InGa₃Zn₂O₈": {"valence": 0.0, "conduction": 1.71}, "amorphous Al₂O₃": {"valence": 0.24, "conduction": 4.62}}}, "lowest held charges as the Fermi level rises through the gap of amorphous InGa₃Zn₂O₈": {"HSE06": ["−1"], "HISS": ["−1"], "TASK": ["−1"], "r²SCAN": ["0", "−1"]}, "charge_transition_levels": [{"charges": "0/−1", "eV": {"r²SCAN": 0.53}, "against amorphous InGa₃Zn₂O₈": {"in the gap": ["r²SCAN"]}}], "charge_states": [{"charge": "0", "formation_energy_eV": {"r²SCAN": 5.52}, "in_r²SCAN": {"net_spin_moment_mu_B": 1, "atoms": [{"atom": "Zn271", "bonds_angstrom": {"O71": 1.953, "O244": 1.986, "O217": 2.008, "O255": 2.118, "O79": 2.143}}, {"atom": "O236", "bonds_angstrom": {"Al158": 1.792, "Al151": 1.985}, "bond_angles_degrees": [145.9]}], "new_bonds_angstrom": {"O71–Zn271": 1.95, "O79–Zn271": 2.14, "O217–Zn271": 2.01, "O244–Zn271": 1.99, "O255–Zn271": 2.12}, "largest_move_of_a_host_atom_angstrom": {"within 5 Å": 0.3, "beyond": 0.11}, "hirshfeld_spins": {"O236": 0.6, "O217": 0.22}, "included_correction_for_periodic_images_eV": 0.0, "near_atoms_angstrom": {"Zn271": [0.06, 0.0, 0.01], "O71": [-0.1, -1.88, -0.47], "O217": [0.04, 1.97, -0.37], "O244": [1.19, 0.19, 1.63], "O255": [-1.83, -0.11, 0.98], "O79": [1.52, 0.15, -1.55], "Al174": [1.24, 2.14, -1.67], "Al159": [0.48, -2.87, 0.91], "Al160": [0.51, 1.04, 2.97], "Al191": [-1.97, -1.36, 2.16], "Al175": [-3.17, 0.75, 0.29], "Al165": [2.81, -0.5, 1.62], "O86": [-0.48, -2.32, 2.31], "Al151": [-1.27, 3.08, 0.06], "O125": [-2.56, 2.01, -0.79], "Al154": [1.25, -0.29, -3.22], "O251": [2.17, -2.39, 1.43], "O236": [0.21, 3.72, 1.22], "Al158": [1.58, 4.86, 1.39]}}}, {"charge": "−1", "formation_energy_eV": {"HSE06": 6.83, "HISS": 7.56, "r²SCAN": 6.05}, "in_HSE06": {"net_spin_moment_mu_B": 0, "atoms": [{"atom": "Zn271", "bonds_angstrom": {"O217": 1.931, "O71": 1.947, "O244": 2.014, "O255": 2.141, "O79": 2.213}, "iao_charge": 1.56}], "new_bonds_angstrom": {"Ga34–O135": 2.19, "O71–Zn271": 1.95, "O79–Zn271": 2.21, "O217–Zn271": 1.93, "O244–Zn271": 2.01, "O255–Zn271": 2.14}, "largest_move_of_a_host_atom_angstrom": {"within 5 Å": 0.31, "beyond": 0.29}, "included_correction_for_periodic_images_eV": 0.09, "near_atoms_angstrom": {"Zn271": [0.0, 0.0, 0.0], "O217": [-0.06, 1.87, -0.48], "O71": [-0.14, -1.89, -0.45], "O244": [1.17, 0.21, 1.63], "O255": [-1.86, -0.07, 1.05], "O79": [1.56, 0.11, -1.56], "Al174": [1.22, 2.1, -1.64], "Al159": [0.46, -2.87, 0.91], "Al160": [0.51, 1.06, 2.97], "Al191": [-1.99, -1.37, 2.16], "Al165": [2.78, -0.49, 1.62], "Al175": [-3.18, 0.79, 0.32], "O86": [-0.48, -2.29, 2.31], "Al151": [-1.16, 3.12, 0.11], "O125": [-2.63, 2.06, -0.75], "Al154": [1.28, -0.3, -3.23], "O251": [2.15, -2.37, 1.43]}}, "change of HSE06's formation energy in a cell of twice the area, eV": -0.04, "higher_forms_without_the_electronic_search": {"r²SCAN": [{"eV_higher": 0.05, "net_spin_moment_mu_B": 0, "new_bonds_angstrom": {"O71–Al154": 1.78, "O71–Zn271": 2.04, "O79–Zn271": 2.26, "O97–Al187": 1.88, "Al165–O269": 2.14, "O217–Zn271": 1.95, "O244–Zn271": 2.02, "O255–Zn271": 2.1}, "broken_bonds_angstrom": {"O71–Al159": 3.22, "O98–Al154": 2.78, "Al154–O210": 2.98, "Al162–O269": 2.65, "Al187–O249": 2.84}}, {"eV_higher": 0.49, "net_spin_moment_mu_B": 0, "new_bonds_angstrom": {"O71–Zn271": 1.91, "O79–Zn271": 2.28, "Al159–O244": 1.86, "Al165–O269": 1.99, "O217–Zn271": 1.83, "O255–Zn271": 2.1}, "broken_bonds_angstrom": {"Al159–O219": 3.19, "Al159–O249": 3.22, "Al162–O269": 2.7}}]}}], "to_add_to_HSE06's_formation_energies_eV": {"with Al from amorphous Al₂O₃ that is in equilibrium with the element O": -7.49}, "charges_tried_and_not_held": {"HSE06": {"0": "the charge or a change of bonds went elsewhere in the stack"}, "r²SCAN": {"+1": "a hole lay in the stack's own filled states, wholly or in part"}}, "agreement_of_the_functionals": {"formation_energies_of_one_sign": "1 of 1"}, "run_times": ["r²SCAN relaxation in our DFT code, 8 runs (270 atoms): 85 to 751 s each on 16 vCPUs (AMD EPYC, Intel Xeon, Intel Xeon 6975P-C).", "search of the defect's forms with the learned potential PET-MAD, 2 runs (270 atoms): 228 to 324 s each on 16 vCPUs (AMD EPYC).", "r²SCAN single point with a search for lower states in our DFT code, 3 runs (270 atoms): 137 to 244 s each on 16 vCPUs (AMD EPYC).", "r²SCAN rough single points on the proposed forms in our DFT code, 2 runs (270 atoms): 74 to 215 s each on 16 vCPUs (AMD EPYC 9755, Intel Xeon).", "relaxations with a learned potential, and not DFT, 4 runs (270 atoms): 7 to 28 s each on one shared H100.", "r²SCAN relaxation in our DFT code, 3 runs (270 atoms): 13 to 15 s each on one H100.", "HSE06 relaxation in our DFT code, 2 runs (270 to 540 atoms): 25 to 29 s each on one H200.", "HSE06 single point with a search for lower states in our DFT code (270 atoms): 588 s on 32 vCPUs (AMD EPYC).", "HSE06 relaxation in our DFT code, 5 runs (270 to 540 atoms): 19 to 122 s each on one H100.", "HSE06 single point with a search for lower states in our DFT code (270 atoms): 37 s on one H100.", "HISS single point with a search for lower states in our DFT code (270 atoms): 51 s on one H100.", "HISS single point with a search for lower states in our DFT code (270 atoms): 559 s on 32 vCPUs (AMD EPYC).", "TASK single point with a search for lower states in our DFT code (270 atoms): 13 s on one H100.", "TASK single point with a search for lower states in our DFT code (270 atoms): 145 s on 16 vCPUs (AMD EPYC)."]}